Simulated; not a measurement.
{"formula": "CuSnOS", "space_group": "P4/nmm", "property": "orbital make-up of the electronic states", "method": {"name": "r²SCAN+rVV10, with Löwdin's projections of the states", "program": "our DFT code", "known_error": "In our tests on 61 crystals, our DFT code and VASP agreed within 0.05 eV on a centre and 1 point on a share nine times in ten, but another choice of orbitals often changes a share by 10 to 60% of itself, and typically moves a centre by 0.1 eV, or by 0.3 for an early metal's d and 0.7 for a metal's p."}, "notes": ["Our DFT code projects the states on free atoms' orbitals, made orthogonal by Löwdin's method, and our own script averages over energy, so counts and shares are approximate.", "A shell's centre is the mean energy of the middle 80% of its filled states, over all its element's atoms, and its marks are the means around their 10% and 90% points. Its count includes its share of the bonds, so a formally empty shell has one too.", "What a shell has below the lowest energy that is counted, as in the 2s bands of N, O and F, is left out, so its count can be short.", "Energies are from the Fermi level, and states are counted down to −12 eV, or −17 for Sn 5s. A shell may have gaps between its marks, so its centre is a mean and needn't be a level. Weight in a distant band can pull a mark far out, and the centre too.", "Densities of states are of both spins, and are converged to about 5%, except beside narrow peaks and in dips. Those at the Fermi level are averaged over about 0.1 eV, so beside a steep edge they take in its tail.", "The rest of the states lies in shells that aren't named, such as most elements' outer s, or in no orbital, as between the atoms. Most metals' empty p shells aren't projected on, so their neighbours' counts and shares take in part of that weight.", "These states are calculated without spin–orbit coupling, which would split Sn 5p."], "values": {"filled_shells": {"Cu 3d": {"electrons_per_atom": 9.6, "centre_eV": -2.4, "lower_mark_eV": -3.8, "upper_mark_eV": -1.2}, "Sn 5s": {"electrons_per_atom": 1.5, "centre_eV": -4.79, "lower_mark_eV": -8.6, "upper_mark_eV": -0.8}, "Sn 5p": {"electrons_per_atom": 1.3, "centre_eV": -3.24, "lower_mark_eV": -6.2, "upper_mark_eV": -0.8}, "O 2p": {"electrons_per_atom": 5.0, "centre_eV": -4.46, "lower_mark_eV": -7.9, "upper_mark_eV": -1.6}, "S 3p": {"electrons_per_atom": 4.8, "centre_eV": -3.19, "lower_mark_eV": -5.3, "upper_mark_eV": -0.5}}, "states_at_the_fermi_level_per_eV_per_atom": 0.35, "mean_states_per_eV_per_atom_in_ranges_from_the_fermi_level": {"−1.5 to 0 eV": 0.68, "−0.3 to 0 eV": 0.4, "0 to 0.3 eV": 0.39, "0 to 1.5 eV": 0.17}, "shares_at_the_fermi_level_percent": {"S 3p": 56, "Cu 3d": 34, "Sn 5s": 2, "O 2p": 2, "Sn 5p": 2, "the rest": 4}, "states_at_the_fermi_level_per_eV_per_atom_of_its_element": {"Cu 3d": 0.47, "Sn 5s": 0.031, "Sn 5p": 0.023, "O 2p": 0.026, "S 3p": 0.78}}, "structure": {"origin_choice": 2, "cell": {"a": 3.526, "c": 12.693}, "sites": [["Cu", "2c", 0.25, 0.25, 0.4201], ["Sn", "2c", 0.25, 0.25, 0.902], ["O", "2a", 0.75, 0.25, 0], ["S", "2c", 0.25, 0.25, 0.6015]], "relaxed_in": "r²SCAN+rVV10", "starting_structure": "a calculated one from the Open Quantum Materials Database"}, "ground_state": {"method": "r²SCAN+rVV10", "program": "our DFT code", "energy_above_hull_meV_per_atom": 359, "magnetic_order": "none"}, "notes_on_the_results": {"notes": ["Within 1.5 eV of the Fermi level the density of states, per eV and atom and averaged over about 0.1 eV, is highest (1.07) at −1.35 eV. It stays above half of that from −2.83 to −0.33 eV, which reaches beyond those 1.5 eV. Within 1.5 eV of the Fermi level it is lowest (0.000) at the upper end of that range."]}, "run_times": {"this_property": ["Our DFT code, r²SCAN+rVV10 single point with density of states (8 atoms, 300 k-points, 2,166-point k-mesh for the density of states): 12 s on 16 vCPUs (AMD EPYC)."]}}